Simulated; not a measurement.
{"formula": "CoIn2GeO6", "space_group": "R3", "property": "band gap", "method": {"name": "HSE06, without phonons or spin–orbit coupling", "program": "dft", "known_error": "In our tests on 44 magnetic insulators of 3d metals, HSE06 missed the measured gap, mostly an edge of absorption, by 0.7 eV on average, and was usually too wide."}, "notes": ["Whether the gap is direct is judged in the zone of the magnetic cell, which is twice as large as the crystal's primitive cell and folds its bands.", "Excitations within a partly filled d shell can absorb light far below this gap.", "HSE06 with spin–orbit coupling isn't set up here for magnets.", "Spin–orbit coupling, which is left out, may change this gap.", "The remaining notes are on the crystal's structure and ground state.", "r²SCAN+U can choose the wrong magnetic order, or give one to a crystal that really has none."], "values": {"band_gap_eV": 2.57, "gap_type": "direct", "least_direct_gap_eV": 2.57, "band_gap_with_spin_orbit_eV": null, "sizes_of_the_largest_moments_within_atomic_spheres_μB": {"Co": 2.6}}, "structure": {"cell": {"a": 5.272, "c": 13.888}, "sites": [["Co", "3a", 0, 0, 0], ["In", "3a", 0, 0, 0.2189], ["In", "3a", 0, 0, 0.7239], ["Ge", "3a", 0, 0, 0.5113], ["O", "9b", 0.0212, 0.7274, 0.6026], ["O", "9b", 0.0478, 0.3387, 0.1101]], "relaxed_in": "r²SCAN+U (U = 2.3 eV on Co)", "starting_structure": "a calculated one from the Alexandria database"}, "ground_state": {"method": "r²SCAN+U", "program": "dft", "energy_above_hull_meV_per_atom": 40, "band_gap_eV": 1.77, "magnetic_order": "antiferromagnetic"}, "run_times": {"this_property": ["HSE06 single point (20 atoms, 32 k-points, spin-polarised): 44 s on 16 vCPUs (AMD EPYC)."]}}